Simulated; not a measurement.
{"compound": "In2(C8H18As)2(Et)4", "formula": "C24H56As2In2", "g_per_mol": 724.2, "ligands_with_charges_guessed_from_their_bond_lengths": {"C8H18As": "CC(C)(C)[As-]C(C)(C)C, bound by 1 As to 2 metal atoms", "Et": "C[CH2-], bound by 1 C"}, "crystal": "The start is a measured structure (at 100 K, Malik et al., 2005, doi:10.1039/b416944a; COD 7203697). As it's used here, it's in P2/c and is made of molecules, with 2 C24H56As2In2 in a primitive cell.", "method": "Plane-wave PAW DFT in VASP 6.6.1, at 520 eV, without spin–orbit coupling. rev-vdW-DF2 relaxed the crystal, with its cell and in its starting symmetry unless a mode at Γ proved clearly unstable, and the free molecule. r²SCAN-D4, r²SCAN+rVV10 and, in all but the dearest crystals, PBE0-D4 are single points on those structures. The compound is taken to stay this crystal and to evaporate whole: melting, other crystal forms, the loss of a ligand and decomposition weren't calculated, so a value doesn't show that it can be sublimed. Each molecule is in a cube that keeps it over 9 Å from its images, with a dipole correction. The crystal's k-mesh is 2×2×1 for its energies, in a primitive cell of 8.8×11.7×14.8 Å, and repeats over at least 10.5 Å for its relaxation. PBE0's exact exchange is cut off at 7 Å in both phases. No other size of molecule was tried in the vapour. Every method shares rev-vdW-DF2's harmonic vibrations. The crystal has no thermal expansion or disorder, which overstates the entropy of sublimation and the pressure. The gas is ideal, with one conformer and any mirror image. Above its melting point the real pressure is the liquid's, which is lower. The vibrations come from finite differences, of 0.007 Å in the gas and 0.007 Å in the crystal, in a cell of 336 atoms at one k-point, with Phonopy and no dipole–dipole correction. Imaginary modes count as real, and none as under 8 cm⁻¹. By our own approximation, each group that can turn has a weak further spring, so that its entropy tends to a free rotor's and doesn't grow without limit.", "known_errors": ["In a check against measurements, rev-vdW-DF2 met our marks for enthalpies and temperatures, but missed our mark for changes between like compounds. They're mostly halides, carbonyls, cyclopentadienyls and β-diketonates, with no amide or alkoxide. Some vibrations, single points and gases' shapes were redone after its first scores.", "On 69 measured crystals the enthalpy's mean error was 13% in rev-vdW-DF2, 13% in r²SCAN-D4, 19% in r²SCAN+rVV10 and 11% in PBE0-D4, with biases of +8%, +3%, +17% and +3%. Part of that is the measurements', as two of one compound differ by 13% on average, in the 39 that have several. In rev-vdW-DF2 the change between 92 like pairs was off by 14 kJ/mol (81% of its mean size), with the right sign in 40 of the 53 changes of 10 kJ/mol or more.", "On 29, the kelvins at which a measured pressure is reached were off by 8%, 12%, 8% and 12%, in that order of methods, and the pressures by a mean 1.0, 1.6, 1.0 and 1.7 powers of ten. For the 16 metal-organics, hypothetical packings included, log10 of the calculated pressure over the measured one averaged +1.2, +1.9, +0.1 and +2.4, and 9 M(acac)3's entropies of sublimation were 12 to 20% too high, which r²SCAN+rVV10's high enthalpies offset.", "Hypothetical packings were off by 24% in 25 enthalpies and 15% in 6 temperatures, in rev-vdW-DF2. The worst temperature, ZrBr4's, was off by -44%.", "A second DFT program, our DFT code, repeated 44 early crystals' static energies on the same structures. It differed by a mean 1.5% in r²SCAN+rVV10, but was always lower in rev-vdW-DF2: by 4 to 7% for compounds with carbon, and by up to 18% for halides.", "In small crystals, 680 eV (six tested) or finer grids (five) moved the static energies by 0.6% at most. Another 3 Å on the least vacuum and the mesh's least repeat (eleven) moved them by up to 0.3%, or 2% in SbI3. A larger cell for the vibrations moved six crystals' entropies by up to 1.6%, and their lowest optical modes by up to 7%, but in 39 whose first cell had forces of over 0.04 eV/Å it moved the entropy by up to 6%, and in 17 of those a low mode by 10 to 58%. ", "For a random 30 early molecules of over 35 atoms, a longer search of the gas's shapes, from another seed, gained at most 0.6 kJ/mol (0.3% of the static energy). "], "spin": {"net_unpaired_electrons": "0", "about": "No other spin of the crystal's own molecule was calculated. The monomer's spin was chosen separately."}, "sublimation": [{"change": "In2(C8H18As)2(Et)4, crystal → In2(C8H18As)2(Et)4, gas", "static_energy_kJ_per_mol": {"rev-vdW-DF2": 156.0, "r²SCAN-D4": 137.7, "r²SCAN+rVV10": 161.3, "PBE0-D4": 127.8, "range": "33.5 kJ/mol, 23% of their mean size"}, "enthalpy_at_298_K_kJ_per_mol": {"rev-vdW-DF2": 153.2, "r²SCAN-D4": 134.9, "r²SCAN+rVV10": 158.5, "PBE0-D4": 125.0, "range": "33.5 kJ/mol, 23% of their mean size"}, "entropy_at_298_K_and_1_bar_J_per_mol_K": 262, "zero_point_change_kJ_per_mol": -3.2}, {"change": "1/2 In2(C8H18As)2(Et)4, crystal → InAsC12H28 (the monomer), gas", "static_energy_kJ_per_mol": {"rev-vdW-DF2": 167.4, "r²SCAN-D4": 163.7, "r²SCAN+rVV10": 178.0, "PBE0-D4": 164.8, "range": "14.3 kJ/mol, 8% of their mean size"}, "enthalpy_at_298_K_kJ_per_mol": {"rev-vdW-DF2": 161.8, "r²SCAN-D4": 158.1, "r²SCAN+rVV10": 172.4, "PBE0-D4": 159.3, "range": "14.3 kJ/mol, 9% of their mean size"}, "entropy_at_298_K_and_1_bar_J_per_mol_K": 260, "zero_point_change_kJ_per_mol": -5.4}], "vapour_pressure_over_the_crystal": {"°C": [25, 150, 200, 250], "log10_Pa": {"r²SCAN-D4": [-4.9, 2.0, 3.7, 5.1], "r²SCAN+rVV10": [-9.1, -0.9, 1.1, 2.8], "PBE0-D4": [-3.2, 3.2, 4.8, 6.1]}, "K_at_which_it_is_133_Pa_(1_Torr)": {"rev-vdW-DF2": 484, "r²SCAN-D4": 426, "r²SCAN+rVV10": 502, "PBE0-D4": 394, "range": "108 K, 24% of their mean size"}, "share_of_the_molecules_there": {"In2(C8H18As)2(Et)4": {"rev-vdW-DF2": 0.92, "r²SCAN-D4": 1.0, "r²SCAN+rVV10": 0.97, "PBE0-D4": 1.0}, "InAsC12H28 (the monomer)": {"rev-vdW-DF2": 0.081, "r²SCAN-D4": 0.0011, "r²SCAN+rVV10": 0.026, "PBE0-D4": 2.1e-05}}}, "parts_of_the_first_static_energy_kJ_per_mol": {"parting_the_rigid_molecules_in_rev-vdW-DF2": 163.6, "their_relaxing_in_the_gas_in_rev-vdW-DF2": -7.6, "the_D4_term_of_r²SCAN-D4": 99.2, "the_D4_term_of_PBE0-D4": 153.7}, "in_rev-vdW-DF2": {"mean_bonds_Å": {"measured": {"In–C": 2.202, "In–As": 2.703}, "relaxed_crystal": {"In–C": 2.219, "In–As": 2.743}, "gas": {"In–C": 2.216, "In–As": 2.743}}, "crystal": {"density_g_per_cm3": 1.58, "short_contacts_between_molecules_Å": {"C···H": 2.74, "H···H": 2.37, "C···C": 3.6}, "lowest_optical_modes_at_Γ_cm-1": "16 30 33 34 35 39 41 42 43 50 54 58", "space_group": "P2/c", "hall_symbol": "-P 2yc", "cell_Å_and_degrees": [8.82, 11.684, 16.99, 90.0, 119.62, 90.0], "fractional_sites": "In 0.5378 0.7128 0.3804; As 0.5000 0.5599 0.2500; As 0.5000 0.8677 0.2500; C 0.2739 0.3667 0.1453; C 0.2843 0.4080 0.2935; C 0.1290 0.5417 0.1632; C 0.1402 0.8858 0.1973; C 0.3114 0.0609 0.2754; C 0.2315 0.0198 0.1139; C 0.8123 0.7969 0.5754; C 0.3117 0.8014 0.4660; C 0.2845 0.4601 0.2109; C 0.2835 0.9677 0.2064; C 0.8031 0.7201 0.5003; C 0.3217 0.7003 0.4115; H 0.1490 0.3202 0.1192; H 0.3794 0.3033 0.1784; H 0.2790 0.4025 0.0866; H 0.3947 0.3496 0.3316; H 0.2880 0.4746 0.3403; H 0.1628 0.3582 0.2706; H 0.1381 0.6141 0.2070; H 0.0073 0.4949 0.1459; H 0.1165 0.5761 0.0999; H 0.0159 0.9334 0.1703; H 0.1696 0.8488 0.2629; H 0.1193 0.8152 0.1500; H 0.4053 0.1263 0.2799; H 0.3577 0.0254 0.3437; H 0.1861 0.1050 0.2547; H 0.3309 0.0785 0.1163; H 0.1091 0.0690 0.0894; H 0.2080 0.9530 0.0635; H 0.7807 0.8869 0.5536; H 0.9434 0.7968 0.6366; H 0.7199 0.7691 0.5974; H 0.4325 0.8101 0.5317; H 0.2029 0.7927 0.4804; H 0.2925 0.8837 0.4301; H 0.8370 0.6310 0.5244; H 0.8973 0.7476 0.4792; H 0.1969 0.6884 0.3482; H 0.3463 0.6200 0.4505"}, "gas": {"In2(C8H18As)2(Et)4": {"search": "The learned potential OrbMol-v2 relaxed 64 shaken starts, with any groups turned, and no other isomer tried. DFT relaxed the shape that it has in the crystal's start, and the potential's lowest. The second ended lower, by 3.0 kJ/mol.", "ligand_atoms_at_bonding_distance": "In has 2 As and 2 C (×2)", "dipole_D": 0.0, "symmetry_within_0.3_Å": {"symmetry_number": 4, "is_chiral": true}, "lowest_modes_cm-1": "26 43 47 50 50 56 57 59 63 66 66 69", "structure_Å": "In 1.420 1.488 0.102; In -1.420 -1.488 -0.102; As -1.290 1.248 -0.246; As 1.290 -1.248 0.246; C -3.345 2.052 -2.236; C -1.246 3.443 -2.213; C -1.190 1.101 -3.088; C -2.492 3.596 1.121; C -3.823 1.462 1.244; C -1.694 1.690 2.538; C 1.940 -1.433 -2.520; C 3.781 -2.246 -1.029; C 1.729 -3.656 -1.395; C 0.945 -1.358 3.071; C 2.056 -3.402 2.144; C 3.341 -1.249 2.363; C 1.790 3.949 1.993; C 3.983 2.099 -1.579; C -2.310 -3.718 1.899; C -3.463 -2.330 -2.313; C -1.827 2.035 -2.055; C -2.419 2.074 1.244; C 2.270 -2.231 -1.255; C 1.977 -1.878 2.066; C 2.067 2.443 1.994; C 2.469 2.310 -1.668; C -2.555 -2.227 1.652; C -1.982 -2.526 -1.977; H -3.585 2.366 -3.269; H -3.836 2.764 -1.557; H -3.789 1.057 -2.077; H -1.491 3.828 -3.221; H -1.656 4.151 -1.479; H -0.150 3.440 -2.114; H -0.099 1.027 -2.954; H -1.373 1.498 -4.104; H -1.615 0.087 -3.040; H -3.003 4.009 2.011; H -3.066 3.915 0.238; H -1.492 4.052 1.068; H -4.381 1.691 0.326; H -4.399 1.872 2.096; H -3.786 0.369 1.362; H -0.696 2.150 2.598; H -1.581 0.599 2.633; H -2.283 2.040 3.406; H 2.377 -1.942 -3.399; H 2.353 -0.414 -2.480; H 0.853 -1.361 -2.685; H 4.067 -2.866 -0.167; H 4.184 -1.232 -0.875; H 4.279 -2.673 -1.919; H 1.921 -4.268 -0.502; H 2.223 -4.152 -2.252; H 0.645 -3.659 -1.587; H -0.042 -1.823 2.921; H 0.827 -0.265 3.006; H 1.280 -1.596 4.097; H 2.310 -3.702 3.178; H 2.835 -3.813 1.485; H 1.097 -3.877 1.884; H 4.116 -1.574 1.655; H 3.667 -1.548 3.377; H 3.291 -0.150 2.339; H 2.254 4.449 1.127; H 2.178 4.446 2.900; H 0.710 4.167 1.946; H 4.400 2.522 -0.650; H 4.522 2.573 -2.420; H 4.250 1.029 -1.591; H -2.540 -4.323 1.006; H -2.930 -4.113 2.724; H -1.259 -3.923 2.162; H -4.115 -2.649 -1.483; H -3.770 -2.906 -3.204; H -3.701 -1.272 -2.518; H 1.600 1.951 2.861; H 3.152 2.253 2.070; H 2.061 1.884 -2.598; H 2.232 3.387 -1.684; H -2.323 -1.631 2.548; H -3.618 -2.046 1.419; H -1.766 -3.594 -1.805; H -1.338 -2.204 -2.811"}, "InAsC12H28 (the monomer)": {"search": "The learned potential OrbMol-v2 relaxed 40 shaken starts, with its groups turned and its ligands swung about the metal. DFT relaxed the shape that it has in the crystal's start, and the potential's lowest. The second ended lower, by 1.3 kJ/mol.", "net_unpaired_electrons": 0, "ligand_atoms_at_bonding_distance": "In has 1 As and 2 C", "dipole_D": 0.92, "symmetry_within_0.3_Å": {"symmetry_number": 1, "is_chiral": true}, "lowest_modes_cm-1": "18 30 38 57 63 69 77 82 94 99 134 165", "structure_Å": "In -0.236 -0.276 -1.250; As 0.881 0.874 0.848; C -0.901 -2.819 -2.986; C -3.047 0.584 -2.406; C -1.356 2.600 1.176; C -1.999 0.226 1.624; C -0.631 1.492 3.298; C 2.762 -1.275 0.747; C 2.521 -0.211 2.989; C 0.808 -1.864 2.197; C 0.096 -2.358 -1.920; C -1.559 0.923 -2.560; C -0.902 1.279 1.807; C 1.755 -0.745 1.773; H -1.932 -2.840 -2.598; H -0.675 -3.836 -3.352; H -0.902 -2.153 -3.863; H -3.420 0.817 -1.395; H -3.249 -0.484 -2.588; H -3.673 1.155 -3.114; H -2.307 2.927 1.637; H -1.530 2.499 0.092; H -0.613 3.398 1.327; H -2.306 0.140 0.566; H -2.904 0.521 2.190; H -1.697 -0.769 1.978; H -0.361 0.555 3.807; H -1.543 1.882 3.788; H 0.177 2.221 3.465; H 3.404 -2.043 1.217; H 3.423 -0.475 0.374; H 2.263 -1.742 -0.116; H 3.109 -1.029 3.447; H 1.850 0.188 3.763; H 3.222 0.589 2.704; H 0.098 -1.537 2.972; H 1.391 -2.703 2.624; H 0.232 -2.261 1.345; H 1.131 -2.395 -2.304; H 0.074 -3.015 -1.036; H -1.377 1.992 -2.366; H -1.226 0.722 -3.592"}}}, "run_times": ["r²SCAN single point on a molecule, to choose its spin, in VASP (84 atoms): 54 s on 32 vCPUs (Intel Xeon).", "rev-vdW-DF2 relaxation of a crystal and its cell in VASP (168 atoms): 1,105 s on 16 vCPUs (Intel Xeon).", "rev-vdW-DF2 force constants of a crystal by finite differences in VASP, 16 runs (336 atoms): 2,138 to 5,253 s each on 32 vCPUs (AMD EPYC, Intel Xeon).", "phonons and free energies from the force constants, in Phonopy (168 atoms): 9 s on 4 vCPUs (Intel Xeon).", "single points on a crystal, up to r²SCAN+rVV10, in VASP (168 atoms): 677 s on 16 vCPUs (AMD EPYC).", "single points on a crystal, up to PBE0, in VASP (168 atoms): 1,835 s on 16 vCPUs (AMD EPYC).", "rev-vdW-DF2 single point on a molecule in its crystal's shape, in VASP (84 atoms): 154 s on 32 vCPUs (AMD EPYC).", "a search of a molecule's shapes, with the learned potential OrbMol-v2, 3 runs (42 to 84 atoms): 112 to 398 s each on 8 vCPUs (Intel Xeon).", "rev-vdW-DF2 relaxation of a molecule in VASP, 2 runs (84 atoms): 330 to 497 s each on 32 vCPUs (AMD EPYC).", "rev-vdW-DF2 force constants of a molecule by finite differences in VASP, 6 runs (84 atoms): 1,156 to 2,970 s each on 32 vCPUs (AMD EPYC, Intel Xeon).", "single points on a molecule, up to r²SCAN+rVV10, in VASP (84 atoms): 380 s on 32 vCPUs (Intel Xeon).", "single points on a molecule, up to PBE0, in VASP (84 atoms): 396 s on 32 vCPUs (AMD EPYC).", "r²SCAN single point on a molecule, to choose its spin, in VASP (42 atoms): 135 s on 16 vCPUs (Intel Xeon).", "rev-vdW-DF2 relaxation of a molecule in VASP, 2 runs (42 atoms): 507 to 621 s each on 16 vCPUs (AMD EPYC).", "rev-vdW-DF2 force constants of a molecule by finite differences in VASP, 6 runs (42 atoms): 1,638 to 2,189 s each on 16 vCPUs (AMD EPYC).", "single points on a molecule, up to r²SCAN+rVV10, in VASP (42 atoms): 513 s on 16 vCPUs (AMD EPYC).", "single points on a molecule, up to PBE0, in VASP (42 atoms): 233 s on 16 vCPUs (AMD EPYC)."]}